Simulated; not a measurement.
{"formula": "BaAuF6", "space_group": "C2/m", "property": "magnetic ground state among collinear orders", "method": {"name": "r²SCAN", "program": "dft", "known_error": "On insulators without a U in our tests, it told rightly whether a magnet has a net moment or is an antiferromagnet in 124 of 135, missed measured ordered moments by 0.4 μB on average, and gave an order to 9 of 22 that really have none. Its competing phases and elements may have used any of our builds. Put on one zero, their energies agreed within 0.13 meV per atom in nine of ten, but about one magnetic run in fifty ended in another state."}, "notes": ["The moments are spins alone, and a site's is that within a sphere whose radius is about 0.4 of its atom's shortest bond.", "A label such as F1 counts that element's sites, in the structure's order.", "The values with spin–orbit coupling rest on a further run, with no atom moved and the spins started along c. All the others leave it out."], "caution": "Some of these results are doubtful; see the notes after them.", "values": {"magnetic_order": "antiferromagnetic", "kind_of_order_is_decided_in_this_method": false, "net_moment_μB_per_formula_unit": 0.0, "site_moments_μB": {"Au": [0.38, -0.38], "F1": [0.22, -0.22]}, "with_spin_orbit": {"sizes_of_spin_moments_μB": {"Au": 0.37, "F": {"from": 0.02, "to": 0.21}}}, "without_it_on_the_same_k_points": {"sizes_of_spin_moments_μB": {"Au": 0.38, "F": {"from": 0.02, "to": 0.22}}}, "list_of_orders": [{"order": "the ground state's order (spins opposed in none of the Au–Au pairs at 5.01 Å and all at 6.05 Å)", "energy_meV_per_magnetic_atom": -0.5}, {"order": "spins opposed in half of the Au–Au pairs at 5.01 Å and none at 6.05 Å", "energy_meV_per_magnetic_atom": -0.5}, {"order": "spins opposed in all of the Au–Au pairs at 5.01 Å and all at 6.05 Å", "energy_meV_per_magnetic_atom": -0.3}, {"order": "parallel spins", "energy_meV_per_magnetic_atom": 0}]}, "structure": {"cell": {"a": 8.297, "b": 5.627, "c": 6.051, "beta": 103.25}, "sites": [["Ba", "2a", 0, 0, 0], ["Au", "2d", 0, 0.5, 0.5], ["F", "4i", 0.3349, 0, 0.1541], ["F", "8j", 0.1068, 0.2563, 0.3619]], "relaxed_in": "r²SCAN", "starting_structure": "a calculated one from the Alexandria database"}, "ground_state": {"method": "r²SCAN", "program": "dft", "energy_above_hull_meV_per_atom": 113}, "notes_on_the_results": {"notes": ["By their coarse meshes of k-points, the list's energies can be several meV off.", "The lowest orders that were compared lie within 1 meV per magnetic atom of each other, so in this method the crystal would order only below about 10 K, if at all, unless other pairs of spins couple more strongly.", "The crystal's relaxation moved far from the starting structure.", "Another structure of this formula, one from OQMD in space group P-1, lies 90 meV per atom below the crystal.", "The magnetic order is undecided, since the lowest states are too close to rank with confidence. One of them has a net moment of 1.0 μB per formula unit, and the values are for another. Spins are parallel out to 5.63 Å, and opposed in all of the Au–Au pairs at 6.05 Å and in all at 7.09 Å. The spins form alternating (001) layers, 5.9 Å apart.", "This is the lowest state found from 11 collinear starts. The list's distances and energies, per Au, are from rougher runs with fewer k-points, on the structure relaxed from parallel spins. With the full k-points, and relaxed only where that promised a gain, this state lies 0.5 meV per Au below parallel spins. Relaxing this order promised next to no gain, so its structure is the one to which the parallel start relaxed. The gap depends on the order: in r²SCAN and on the same k-points, another state, with a net moment of 1.0 μB per formula unit, has a gap that is 0.16 eV narrower. The list leaves out further states, from +0.2 up.", "Without a U, the gap in r²SCAN of a compound with moments on an open d shell can be several times too narrow."]}}